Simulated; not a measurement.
{"formula": "FePd9Cu2", "space_group": "P4/mmm", "property": "magnetic ground state among collinear orders", "method": {"name": "r²SCAN", "program": "dft", "known_error": "On metals of V to Ni other than oxides and halides in our tests, it told rightly whether a magnet has a net moment or is an antiferromagnet in 82 of 96, made strong magnets' net moments 14% too large on average, and gave moments to 13 of 22 that have no magnetic order. Its competing phases and elements may have used any of our builds. Put on one zero, their energies agreed within 0.13 meV per atom in nine of ten, but about one magnetic run in fifty ended in another state."}, "notes": ["The moments are spins alone, and a site's is that within a sphere whose radius is about 0.4 of its atom's shortest bond.", "A label such as Pd1 counts that element's sites, in the structure's order.", "r²SCAN puts the magnetic metals Cr, Fe and Co too low in energy beside many of their compounds, so one that has been made can seem unstable, most of all where that element is among its competing phases.", "Plain r²SCAN's moments in the antiferromagnetic metals that we tested were about right where the measured ones are large, but 1 to 2 μB too high where those are about 2 μB or less. Plain r²SCAN also gives moments, small or large, to many metals that have no magnetic order."], "caution": "Some of these results are doubtful; see the notes after them.", "values": {"magnetic_order": "antiferromagnetic", "kind_of_order_is_decided_in_this_method": false, "net_moment_μB_per_formula_unit": 0.0, "site_moments_μB": {"Fe": [3.57, -3.57], "Pd1": [0.3, -0.3], "Pd3": [0.17, -0.17], "Pd4": [0.29, -0.29]}, "list_of_orders": [{"order": "the ground state's order (spins opposed in none of the Fe–Fe pairs at 3.86 Å and all at 11.47 Å)", "energy_meV_per_magnetic_atom": -12.2}, {"order": "parallel spins", "energy_meV_per_magnetic_atom": 0}, {"order": "spins opposed in half of the Fe–Fe pairs at 3.86 Å and all at 11.47 Å", "energy_meV_per_magnetic_atom": 77}, {"order": "spins opposed in half of the Fe–Fe pairs at 3.86 Å and none at 11.47 Å", "energy_meV_per_magnetic_atom": 84}, {"order": "spins opposed in all of the Fe–Fe pairs at 3.86 Å and all at 11.47 Å", "energy_meV_per_magnetic_atom": 147}]}, "structure": {"cell": {"a": 3.859, "c": 11.472}, "sites": [["Fe", "1a", 0, 0, 0], ["Pd", "1c", 0.5, 0.5, 0], ["Pd", "2e", 0, 0.5, 0.5], ["Pd", "2h", 0.5, 0.5, 0.3328], ["Pd", "4i", 0, 0.5, 0.1656], ["Cu", "2g", 0, 0, 0.3345]], "relaxed_in": "r²SCAN", "starting_structure": "a calculated one from the Alexandria database"}, "ground_state": {"method": "r²SCAN", "program": "dft", "energy_above_hull_meV_per_atom": 25}, "notes_on_the_results": {"notes": ["By their coarse meshes of k-points, the list's energies can be several meV off.", "The magnetic order is undecided, since the lowest states are too close to rank with confidence. One of them has a net moment of 5.7 μB per formula unit, and the values are for another. Spins are parallel out to 10.91 Å, and opposed in all of the Fe–Fe pairs at 11.47 Å and in none at 11.58 Å. The spins form alternating (001) layers, 11.5 Å apart.", "This is the lowest state found from eight collinear starts. The list's distances and energies, per Fe, are from rougher runs with fewer k-points, on the structure relaxed from parallel spins. With the full k-points, and relaxed only where that promised a gain, this state lies 0.6 meV per Fe below parallel spins. Relaxing this order promised next to no gain, so its structure is the one to which the parallel start relaxed. The list leaves out further states, from +157 up."]}}